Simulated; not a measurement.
{"formula": "Cs3SbO3", "space_group": "P2_13", "property": "large polarons", "method": {"name": "r²SCAN+rVV10, by Fröhlich's model and Feynman's solution of it, from the band masses, the Born charges and the vibrations at Γ, with the response to a field in r²SCAN", "program": "dft", "known_error": "In our tests on six simple semiconductors and halides, the electrons' coupling lay within 20% of the value that follows from measurements in five (listed by Devreese, arXiv:cond-mat/0004497) and was half of it in CuCl (whose measured phonon we took from memory), and holes, edges of d or f bands and compounds of Pb, Bi or Po weren't tested."}, "notes": ["Spin–orbit coupling is left out. Where an edge is made of the levels of Sb, other than s levels, it can change that carrier's mass severalfold, and the other values change with the mass.", "Masses are in electron masses, at the polar phonons' energy from each band edge, and α is the Fröhlich coupling. The model leaves out short-range forces, which can trap a carrier whatever its α.", "Here k is in the reciprocal vectors of the cell that is given.", "The remaining notes are on the crystal's structure and ground state.", "The gap in r²SCAN+rVV10 is typically 20 to 30% too narrow, by our tests."], "caution": "The crystal's structure or ground state is in some doubt; see the notes after the results.", "structure": {"cell": {"a": 9.078}, "sites": [["Cs", "4a", 0.02, 0.02, 0.02], ["Cs", "4a", 0.2736, 0.2736, 0.2736], ["Cs", "4a", 0.7779, 0.7779, 0.7779], ["Sb", "4a", 0.5046, 0.5046, 0.5046], ["O", "12b", 0.0057, 0.2062, 0.4595]], "relaxed_in": "r²SCAN+rVV10", "starting_structure": "a measured one from the Crystallography Open Database"}, "values": {"electron_frohlich_coupling": null, "electron_polaron_binding_meV": null, "electron_polaron_mass_m_e": null, "hole_frohlich_coupling": 6.47, "hole_polaron_binding_meV": null, "hole_polaron_mass_m_e": null, "mean_longitudinal_polar_phonon_meV": 28}, "ground_state": {"method": "r²SCAN+rVV10", "program": "dft", "energy_above_hull_meV_per_atom": 0, "magnetic_order": "none"}, "notes_on_the_results": {"notes": ["ε∞ is 3.27 and ε₀ is 7.82, and 1/ε∞ − 1/ε₀, as a mean over directions, is 0.178. The longitudinal polar modes that screen most lie between 15 and 78 meV. One mean stands for them only roughly.", "Electrons, at M: the conductivity mass is 1.6, and α uses ⟨√m⟩² = 1.9, over 2 bands. Summed over the polar modes, α is 5.73, and with a mean phonon of 28 meV the length √(ħ/2mω) is 8.3 Å. The polaron is bound by 180 meV, and its mass is 11. The bands' mixing, which is left out, would make the polaron heavier. By direction and band, the masses run from about 0.81 to 7.4 or more, so one mass stands for them only roughly. The polaron's binding and mass are unsure, since so strongly coupled a carrier may well trap itself and hop, which a large polaron's model doesn't describe. None of these numbers for the electrons counts as a value, since in r²SCAN+rVV10 another valley at a point near k = (0.48, 0, 0), or a flat stretch of the band, lies within 0.05 eV of their edge, and the model leaves that out.", "Holes, at R: the conductivity mass is 2.5, and α uses ⟨√m⟩² = 2.5, over 4 bands. Summed over the polar modes, α is 6.47, and with a mean phonon of 28 meV the length √(ħ/2mω) is 7.4 Å. The polaron is bound by 208 meV, and its mass is 24. The bands' mixing, which is left out, would make the polaron heavier. The polaron's binding and mass count as no value, since so strongly coupled a carrier may well trap itself and hop, which a large polaron's model doesn't describe.", "The remaining notes are on the crystal's structure and ground state.", "Learned potentials relaxed some other structures of this formula and put them higher, and DFT didn't calculate them, so one may still be lower."]}, "run_times": {"this_property": ["r²SCAN+rVV10 finite-difference Γ-point phonons with their ground state (28 atoms, 3×3×3 k-mesh): 3.5 min on 16 vCPUs (AMD EPYC).", "r²SCAN DFPT permittivity and Born charges with their ground state (28 atoms, 3×3×3 k-mesh, further k-points of its own for the field's response): 22 s on 16 vCPUs (AMD EPYC).", "r²SCAN+rVV10 single point with band energies, 4 runs (28 atoms, 3×3×3 k-mesh): from 20 s (bands at 19 k-points) to 46 s (bands at 56 k-points) on 16 vCPUs (AMD EPYC), summing to 2.1 min.", "Together these used 95 vCPU-minutes."]}}